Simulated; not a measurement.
{"material": "amorphous Si₃₆As₂₈Se₃₆", "nominal_atomic_percent": {"As": 28.0, "Se": 36.0, "Si": 36.0}, "how_its_cells_were_made": "A learned potential (a NEP) cooled 6 melts of about 100 atoms (starting temperature 1200 K) at 0.7 K/ps, under 0.3 GPa, and another, PET-MAD, annealed them. VASP, in r²SCAN+rVV10 without spin, then relaxed each glass's atoms and volume at 0 K. The melts were cooled under a load, which was chosen to bring six trial glasses near their measured densities. So fast a quench leaves more disorder than a real glass has, and the composition may really crystallise or unmix.", "cell": "Number 3 of 6. One cell's values scatter about the glass's.", "atoms_in_the_cell": {"As": 28, "Se": 36, "Si": 36}, "structure": {"method": "A learned potential's quench, last relaxed in r²SCAN+rVV10 by our DFT code.", "cubic_cell_side_angstrom": 13.914, "positions_angstrom": {"As": [[1.49, 1.65, 1.76], [4.44, 1.64, 11.4], [7.66, 2.22, 1.6], [4.85, 10.53, 6.67], [2.76, 13.82, 11.1], [8.56, 12.55, 2.8], [6.75, 7.03, 7.17], [2.1, 12.79, 7.62], [4.83, 0.74, 3.46], [7.42, 5.26, 13.16], [6.36, 8.98, 3.22], [2.51, 9.1, 1.88], [7.43, 7.96, 10.7], [9.33, 13.24, 6.89], [4.0, 0.06, 5.67], [4.08, 0.99, 13.65], [10.92, 6.85, 13.08], [6.7, 10.4, 8.35], [11.83, 12.9, 7.04], [8.49, 10.89, 6.65], [11.52, 0.15, 2.42], [5.33, 2.8, 0.87], [5.72, 12.99, 0.01], [11.71, 8.52, 11.42], [2.06, 3.74, 2.89], [7.17, 1.49, 3.9], [12.28, 11.72, 2.51], [6.27, 13.88, 6.63]], "Se": [[4.74, 6.75, 5.87], [9.2, 0.02, 13.04], [12.25, 8.0, 2.68], [10.37, 1.19, 9.97], [5.57, 8.95, 13.37], [5.58, 3.58, 6.61], [10.33, 5.9, 6.73], [1.85, 11.57, 4.24], [9.66, 7.9, 9.73], [0.19, 5.82, 0.5], [12.0, 4.94, 9.85], [13.64, 1.62, 9.64], [13.69, 9.4, 13.28], [1.87, 3.93, 11.82], [10.01, 11.29, 10.05], [4.93, 5.21, 10.03], [0.46, 1.13, 5.27], [7.84, 5.1, 3.83], [4.58, 6.1, 1.8], [12.02, 9.29, 7.4], [3.17, 2.39, 8.59], [7.15, 13.75, 10.25], [8.35, 4.27, 9.56], [1.55, 12.43, 0.42], [2.68, 7.33, 12.2], [9.69, 10.52, 13.56], [3.22, 10.2, 9.92], [13.6, 11.24, 10.17], [1.09, 8.06, 5.48], [0.93, 7.27, 8.96], [0.45, 4.45, 6.38], [9.37, 8.38, 4.64], [12.54, 13.01, 12.7], [12.25, 3.62, 3.4], [11.12, 2.49, 6.75], [11.93, 2.61, 0.02]], "Si": [[7.02, 5.61, 10.84], [11.86, 11.21, 8.69], [4.77, 8.41, 1.55], [10.07, 10.94, 1.89], [2.73, 11.46, 2.13], [12.7, 7.59, 0.51], [11.92, 0.99, 8.3], [9.18, 13.31, 9.26], [11.24, 0.46, 0.12], [0.4, 8.98, 7.5], [4.86, 12.57, 2.14], [5.92, 12.65, 8.67], [1.8, 3.04, 5.17], [6.52, 11.39, 3.28], [1.72, 0.68, 9.12], [3.7, 12.43, 9.41], [7.76, 13.83, 0.89], [4.32, 3.07, 3.0], [10.02, 5.7, 8.97], [13.1, 1.97, 1.98], [7.45, 7.64, 13.12], [3.69, 5.29, 11.96], [12.95, 2.9, 5.47], [3.66, 2.31, 6.39], [0.84, 5.97, 12.21], [9.4, 8.32, 0.24], [8.33, 6.46, 5.65], [4.79, 8.85, 5.05], [6.53, 11.76, 5.58], [5.18, 5.0, 13.8], [13.32, 11.58, 0.38], [13.21, 6.79, 10.53], [2.6, 9.38, 4.28], [10.04, 8.65, 2.52], [6.18, 3.61, 4.42], [1.37, 10.79, 8.7]]}}, "density": {"method": "The volume that VASP's r²SCAN+rVV10 gave after the learned potential's quench.", "known_error": "It was about 4% under the measured density in 32 chalcogenide glasses and films.", "g_per_cm3": 3.67}, "thermal_conductivity": {"method": "Calculated by the harmonic theory of Allen and Feldman, in r²SCAN+rVV10 without spin, by our plane-wave PAW DFT code. That relaxed the cell's atoms again at its volume, to 0.003 eV/Å, and found its force constants by perturbation theory, at 300 eV and Γ. They were interpolated to 4×4×4 wavevectors, with the long-ranged forces of the Born charges. A mode's diffusivity sums its couplings to the others by the heat flux, and we gave that sum's delta function a Gaussian's standard deviation of 0.56 meV, which is four spacings of the lower half of the modes. The modes have Bose–Einstein statistics, and the structure is frozen at every temperature. Anharmonicity, the long free paths of sound waves, any electrons' heat and a film's interfaces are left out.", "known_error": "It usually reads low, and it failed its check on changes. For about 35 chalcogenide glasses and films at room temperature, it gave a median of about 0.75 of the measured value, and 0.6 to 1.15 for eight in ten. Most bulk selenides read about 0.7, as did Ge₂Sb₂Te₅, the best-measured film, while one laboratory's films and two Te-rich glasses mostly read high. It followed the changes among bulk Ge–Ga–Se glasses, but among like tellurides it did worse than assuming none. Other temperatures are unchecked, and many such glasses soften or crystallise below 600 K.", "at_300_k_w_per_m_k": 0.192, "along_x_y_and_z_at_300_k_w_per_m_k": [0.245, 0.161, 0.171], "by_temperature_w_per_m_k": {"100 K": 0.158, "150 K": 0.174, "200 K": 0.184, "250 K": 0.189, "300 K": 0.192, "400 K": 0.196, "500 K": 0.198, "600 K": 0.199}}, "dielectric_response": {"method": "Perturbation theory in r²SCAN+rVV10 by our DFT code, on one shifted k-point, with the ions' part from the harmonic modes at Γ. One soft mode can dominate that part in a cell.", "known_error": "These weren't checked against measurements, and defect levels in a quenched cell's gap can inflate them. In 99 chalcogenide cells the electronic constant was a median 6% above that of a method in VASP, and the static one 9%. In this cell, the program warned that the k-points may be too few for this response.", "electronic_dielectric_constant": 8.26, "static_dielectric_constant": 11.3, "mean_born_charges_e": {"As": -0.44, "Se": -1.4, "Si": 1.74}}, "run_times": ["r²SCAN+rVV10 relaxation, perturbation theory with a field and Allen–Feldman sums in our DFT code (100 atoms): 715 s on 16 vCPUs (AMD EPYC)."]}